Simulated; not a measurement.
{"formula": "BaRhGa6", "space_group": "P4/mmm", "property": "electric field gradients and quadrupole couplings", "method": {"name": "r²SCAN", "program": "dft", "known_error": "In our tests on 74 crystals, 83 quadrupole couplings of various elements lay typically 10% from the measured ones, and within 25% four times in five, though small ones can be far off."}, "notes": ["The gradients are for atoms at rest. Vzz is the tensor's principal value of largest size. A coupling is the size of eQVzz/h, for the isotope's tabulated quadrupole moment Q (Stone, IAEA, INDC(NDS)-0833, 2021). A site's number counts its element's sites in the structure's order."], "caution": "Some of these results are doubtful; see the notes after them.", "values": {"sites": {"Ba": {"Vzz_1e21_V_per_m2": 3.78, "asymmetry": 0.0, "isotope": "137Ba", "quadrupole_coupling_size_MHz": 21.6, "highest_NQR_line_MHz": 10.8}, "Rh": {"Vzz_1e21_V_per_m2": -0.15, "asymmetry": 0.0}, "Ga1": {"Vzz_1e21_V_per_m2": -1.83, "asymmetry": 0.0, "Vzz_axis": "along c (towards a neighbouring Ga)", "isotope": "69Ga", "quadrupole_coupling_size_MHz": 7.59, "highest_NQR_line_MHz": 3.79}, "Ga2": {"Vzz_1e21_V_per_m2": 7.25, "asymmetry": 0.09, "Vzz_axis": "at right angles to c", "isotope": "69Ga", "quadrupole_coupling_size_MHz": 30.0, "highest_NQR_line_MHz": 15.0}}}, "structure": {"cell": {"a": 4.397, "c": 8.224}, "sites": [["Ba", "1a", 0, 0, 0], ["Rh", "1b", 0, 0, 0.5], ["Ga", "2h", 0.5, 0.5, 0.1565], ["Ga", "4i", 0, 0.5, 0.3383]], "relaxed_in": "r²SCAN", "starting_structure": "a calculated one from the Alexandria database"}, "ground_state": {"method": "r²SCAN", "program": "dft", "energy_above_hull_meV_per_atom": 33, "magnetic_order": "none"}, "notes_on_the_results": {"notes": ["By Löwdin's projections, Ga1's p orbital along the axis of Vzz holds 0.73 electrons, and the two across it 0.70 each on average; Ga2's p orbital along the axis of Vzz holds 0.56 electrons, and the two across it 0.70 each on average. These counts move charge from anions to cations, so they compare only between sites with like neighbours, and to about 0.03 electron. In our tests an imbalance of under 0.2 electron followed the gradient poorly.", "At Ba and Rh, a coarser mesh of k-points may change the gradient by up to a quarter, or by 0.04 × 10²¹ V/m² where it is small."]}, "run_times": {"this_property": ["r²SCAN single point with electric field gradients (8 atoms, 2,366 k-points): 12 s on 16 vCPUs (AMD EPYC).", "r²SCAN single point with electric field gradients (8 atoms, 1,152 k-points): 26 s on 4 vCPUs (AMD EPYC).", "r²SCAN single point (8 atoms, 512 k-points): 15 s on 4 vCPUs (AMD EPYC).", "Together these used 5.9 vCPU-minutes."]}}